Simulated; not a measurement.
{"formula": "Mo2C", "space_group": "Pbcn", "property": "dilute substitutional solute", "of": {"solute": "V", "on_the_site_of": "Mo"}, "method": {"name": "r²SCAN supercell, relaxed in a fixed cell and corrected for its strain", "program": "dft", "known_error": "In pure non-magnetic metals, plain r²SCAN missed 22 measured heats of solution by 0.13 eV on average and up to 0.5, 32 changes of volume by 0.6 Å³ and up to 3.8, with transition metals' the worst, and 18 bindings with a vacancy by 0.07 eV and up to 0.2, and all three heats at saturation were 0.3 to 0.7 eV too high; no compound was checked."}, "notes": ["One atom of V took the place of one of Mo in a supercell of 48 atoms that repeats every 9.3 Å, and the atoms were relaxed in the fixed cell.", "No site between the atoms was calculated. Each relaxation kept its starting symmetry, so a lower form with less would have been missed. Zero-point motion and the entropy of vibrations are left out."], "values": {"replaces": "Mo", "heat_of_solution_from_its_element_eV": -0.84, "chemical_potential_of_the_replaced_atom_for_that_heat_from_its_element_eV": -0.08, "heat_of_solution_at_saturation_eV": 0.12, "change_of_volume_Å3_per_solute_atom": -2.3}, "structure": {"cell": {"a": 4.721, "b": 6.053, "c": 5.211}, "sites": [["Mo", "8d", 0.2456, 0.1223, 0.0797], ["C", "4c", 0, 0.3778, 0.25]], "relaxed_in": "r²SCAN", "starting_structure": "a calculated one from the Materials Project"}, "ground_state": {"method": "r²SCAN", "program": "dft", "energy_above_hull_meV_per_atom": 0, "magnetic_order": "none"}, "notes_on_the_results": {"notes": ["Its heat of solution on Mo is −0.84 eV, counted from bcc V (space group Im-3m), so dissolving it gives off heat. That is for the growth of the host that favours the solute most, with a chemical potential, counted from the element at 0 K, of −0.08 eV for Mo, in equilibrium with solid MoC from the Materials Project. At saturation the heat on Mo is 0.12 eV, with chemical potentials, counted from the elements at 0 K, of −0.88 eV for V and 0.00 eV for Mo, in equilibrium with elemental Mo and solid V₆C₅ from the Materials Project. The higher that is, the less dissolves there. The other elements' sites weren't calculated, and may be cheaper.", "Relaxing moves the nearest atoms: 3 C by 0.05 Å inwards on average. By the cell's stress and the host's bulk modulus, each atom of V would shrink the crystal by 2.3 Å³, or 18% of a mean atom's volume. The V has next to no moment."]}, "run_times": {"this_property": ["Choice of a supercell: 1 s on 16 vCPUs (Intel Xeon).", "r²SCAN single point (12 atoms, 1,024 k-points): 49 s on 4 vCPUs (Intel Xeon Platinum 8259CL).", "r²SCAN single point, 4 runs: from 7 s (12 atoms, 1,024 k-points) to 3.6 min (48 atoms, 256 k-points) on 16 vCPUs (AMD EPYC), summing to 5.0 min.", "r²SCAN relaxation in a fixed cell, 4 runs (48 atoms, 3×3×3 k-mesh): from 36 s (4 steps) to 3.0 min (spin-polarised, 5 steps) on 16 vCPUs (AMD EPYC), summing to 6.2 min.", "Together these used 3.1 vCPU-hours.", "Its runs, timed or not, include those on the perfect crystal, but not any shared ones behind its elements' energies and its competing phases."]}}